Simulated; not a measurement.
{"formula": "Nb2Fe5SiB2", "space_group": "P4/mbm", "property": "electric field gradients and quadrupole couplings", "method": {"name": "r²SCAN", "program": "dft", "known_error": "In our tests on 74 crystals, 83 quadrupole couplings of various elements lay typically 10% from the measured ones, and within 25% four times in five, though small ones can be far off."}, "notes": ["The gradients are for atoms at rest. Vzz is the tensor's principal value of largest size. A coupling is the size of eQVzz/h, for the isotope's tabulated quadrupole moment Q (Stone, IAEA, INDC(NDS)-0833, 2021). A site's number counts its element's sites in the structure's order.", "The remaining notes are on the crystal's structure and ground state.", "r²SCAN puts the magnetic metals Cr, Fe and Co too low in energy beside many of their compounds, so one that has been made can seem unstable, most of all where that element is among its competing phases."], "caution": "Some of these results are doubtful; see the notes after them.", "structure": {"cell": {"a": 8.602, "c": 2.84}, "sites": [["Nb", "4g", 0.1764, 0.6764, 0], ["Fe", "2c", 0, 0.5, 0.5], ["Fe", "8j", 0.0672, 0.2147, 0.5], ["Si", "2a", 0, 0, 0], ["B", "4g", 0.3779, 0.8779, 0]], "relaxed_in": "r²SCAN", "starting_structure": "a calculated one from the Alexandria database"}, "values": {"sites": {"Nb": {"Vzz_1e21_V_per_m2": 5.94, "asymmetry": 0.56, "isotope": "93Nb", "quadrupole_coupling_size_MHz": 45.9, "highest_NQR_line_MHz": 7.46}, "Fe1": {"Vzz_1e21_V_per_m2": 5.9, "asymmetry": 0.05}, "Fe2": {"Vzz_1e21_V_per_m2": 2.75, "asymmetry": 0.88}, "Si": {"Vzz_1e21_V_per_m2": 2.04, "asymmetry": 0.0}, "B": {"Vzz_1e21_V_per_m2": 0.04, "asymmetry": 0.75, "Vzz_axis": "at right angles to c", "isotope": "11B", "quadrupole_coupling_size_MHz": 0.042, "highest_NQR_line_MHz": 0.023}}}, "ground_state": {"method": "r²SCAN", "program": "dft", "energy_above_hull_meV_per_atom": 133, "magnetic_order": "none"}, "notes_on_the_results": {"notes": ["By Löwdin's projections, B's p orbital along the axis of Vzz holds 0.95 electrons, and the two across it 0.93 each on average. These counts move charge from anions to cations, so they compare only between sites with like neighbours, and to about 0.03 electron. In our tests an imbalance of under 0.2 electron followed the gradient poorly.", "At Nb, Fe1, Fe2 and Si, a coarser mesh of k-points may change the gradient by up to a quarter, or by 0.04 × 10²¹ V/m² where it is small.", "Where the asymmetry is near 1, Vzz's sign and axis say little."]}, "run_times": {"this_property": ["r²SCAN single point with electric field gradients (20 atoms, 936 k-points): 20 s on 16 vCPUs (AMD EPYC).", "r²SCAN single point with electric field gradients (20 atoms, 384 k-points): 33 s on 4 vCPUs (AMD EPYC).", "r²SCAN single point (20 atoms, 384 k-points): 47 s on 4 vCPUs (AMD EPYC).", "Together these used 11 vCPU-minutes."]}}